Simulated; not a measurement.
{"formula": "RbTl2Sn2Cl7", "space_group": "Imm2", "property": "refractive index and optical absorption", "method": {"name": "r²SCAN+rVV10 by independent particles, moved to HSE06's gap, without excitons, local fields, phonons or spin–orbit coupling", "program": "dft", "known_error": "In our tests on 54 crystals with direct gaps over 1.2 eV, it missed the refractive index measured below the gap by 3% on average, while Abbe numbers were about a quarter too high, and absorption near the edge was often only half the measured."}, "notes": ["The onsets share the error of HSE06's gap. In our tests on ten halides of Tl or Pb, HSE06 without spin–orbit coupling missed the measured gap by 0.3 eV on average, either way.", "If this is a halide perovskite, its gap with the coupling is far too narrow: in our tests by 0.5 eV with germanium, and in static cubic cells by 1.1 to 2.1 with tin and 1.5 with lead.", "Coordinates of k are in the reciprocal axes of the conventional cell.", "The remaining notes are on the crystal's structure and ground state.", "Without spin–orbit coupling, the gap in r²SCAN+rVV10 of a halide of Tl or Pb is typically about 10% too narrow.", "With spin–orbit coupling a gap in r²SCAN+rVV10 is usually too narrow, so it needn't be nearer the real one than the gap without."], "caution": "Some of these results are doubtful; see the notes after them.", "structure": {"cell": {"a": 5.5, "b": 23.607, "c": 6.16}, "sites": [["Rb", "2a", 0, 0, 0], ["Tl", "4d", 0, 0.2886, 0.4253], ["Sn", "4d", 0, 0.3906, 0.0239], ["Cl", "2b", 0, 0.5, 0.139], ["Cl", "4d", 0, 0.1029, 0.5246], ["Cl", "4d", 0, 0.268, 0.9018], ["Cl", "4d", 0, 0.4159, 0.6275]], "relaxed_in": "r²SCAN+rVV10", "starting_structure": "a calculated one from the Alexandria database"}, "values": {"refractive_index_at_long_wavelengths": 2.05, "electronic_permittivity": 4.19, "refractive_index_at_589_nm": 2.19, "refractive_index_at_589_nm_by_polarisation": {"along a": 2.29, "along b": 2.16, "along c": 2.12}, "birefringence_at_long_wavelengths": 0.102, "birefringence_at_589_nm": 0.167, "abbe_number": 7.7, "onset_of_direct_absorption_at_1_per_μm_eV": 2.89, "onset_above_band_gap_eV": 0.03, "onset_of_direct_absorption_at_10_per_μm_eV": 3.13, "direct_absorption_at_589_nm_per_μm": 0, "efficiency_of_an_ideal_solar_cell_0.5_μm_thick_by_direct_absorption_percent": 5.8}, "ground_state": {"method": "r²SCAN+rVV10", "program": "dft", "energy_above_hull_meV_per_atom": 73, "magnetic_order": "none"}, "notes_on_the_results": {"notes": ["Every transition is moved up by 0.39 eV, which makes the least direct gap 2.89 eV, as in HSE06. The band gap in HSE06 is 2.86 eV, and without phonons nothing is absorbed between the two.", "The transition across r²SCAN+rVV10's least direct gap, at the zone-boundary point k = (0.5, 0.5, 0.5), is allowed: its Kane energy 2|p|²/m is 1.97 eV, as a mean over polarisations (4.7 along a, 1.3 along b and 0.00 along c).", "The polarisations' onsets lie close together: their spread, from where one reaches 1 per μm to where all do, is 0.03 eV.", "Up to 10 eV, the mean ε₂, smoothed by 0.1 eV, has peaks of 3.9 at 4.2 eV, 3.8 at 5.7 eV and 4.2 at 6.5 eV.", "Sunlight (AM1.5G) offers 2.6 mA/cm² above the band gap of 2.86 eV, of which a film 500 nm thick on a mirror, with no reflection at its front, absorbs 2.5. With only the radiative loss of a perfect absorber with that gap, a film's efficiency would be 5.8%.", "Spin–orbit coupling, which is left out, narrows the least direct gap by 0.17 eV, and may move the onsets by as much. The Abbe number would be lower, with the edge so near to blue light."]}, "run_times": {"this_property": ["HSE06 single point with band energies (12 atoms, 25 k-points, bands at 5 k-points): 33 s on 16 vCPUs (Intel Xeon).", "r²SCAN+rVV10 single point with independent-particle optics (12 atoms, 48 k-points, 24-point k-mesh for the optics, 125 bands, k·p interpolation between the k-points): 1.8 min on 4 vCPUs (Intel Xeon).", "r²SCAN+rVV10 single point with independent-particle optics (12 atoms, 48 k-points, 1 k-point for the optics, 25 empty bands): 1.7 min on 4 vCPUs (Intel Xeon).", "Together these used 23 vCPU-minutes."]}}